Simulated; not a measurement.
{"formula": "Pd8Au", "space_group": "I4/mmm", "property": "magnetic ground state among collinear orders", "method": {"name": "r²SCAN", "program": "dft", "known_error": "On metals with no moment on V to Ni or in an f shell in our tests, it told rightly whether a magnet has a net moment or is an antiferromagnet in 4 of 7, gave moments to 7 of 18 that have no magnetic order, and made weak magnets' moments several times too large. Its competing phases and elements may have used any of our builds. Put on one zero, their energies agreed within 0.13 meV per atom in nine of ten, but about one magnetic run in fifty ended in another state."}, "notes": ["The moments are spins alone, and a site's is that within a sphere whose radius is about 0.4 of its atom's shortest bond.", "A label such as Pd1 counts that element's sites, in the structure's order.", "The values with spin–orbit coupling rest on a further run, with no atom moved and the spins started along c. All the others leave it out."], "caution": "Some of these results are doubtful; see the notes after them.", "structure": {"cell": {"a": 8.348, "c": 3.935}, "sites": [["Pd", "8h", 0.3318, 0.3318, 0], ["Pd", "8i", 0.3349, 0, 0], ["Au", "2a", 0, 0, 0]], "relaxed_in": "r²SCAN", "starting_structure": "a calculated one from the Alexandria database"}, "values": {"magnetic_order": "ferromagnetic", "kind_of_order_is_decided_in_this_method": true, "net_moment_μB_per_formula_unit": 2.47, "magnetisation_T": 0.21, "site_moments_μB": {"Pd1": 0.31, "Pd2": 0.33, "Au": 0.06}, "spin_polarisation_at_fermi_level_percent": -53, "with_spin_orbit": {"sizes_of_spin_moments_μB": {"Pd": 0.31}, "net_spin_moment_μB_per_formula_unit": 2.43}, "without_it_on_the_same_k_points": {"sizes_of_spin_moments_μB": {"Pd": 0.35}, "net_spin_moment_μB_per_formula_unit": 2.7}, "list_of_orders": [{"order": "parallel spins", "energy_meV_per_magnetic_atom": 0}, {"order": "no moments", "energy_meV_per_magnetic_atom": 5.8}]}, "ground_state": {"method": "r²SCAN", "program": "dft", "energy_above_hull_meV_per_atom": 7}, "notes_on_the_results": {"notes": ["By their coarse meshes of k-points, the list's energies can be several meV off.", "The polarisation is averaged over about 0.1 eV, and is negative since it favours the minority spin.", "DFT often gives a metal weak moments that the real one lacks, so this one's may not be real.", "This is the lowest state found from seven collinear starts. The list's distances and energies, per Pd, are from rougher runs with fewer k-points, on the structure relaxed from parallel spins. With the full k-points, and relaxed only where that promised a gain, the best other state lies 4.1 meV per Pd higher."]}}